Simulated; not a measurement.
{"formula": "CdS", "space_group": "P6_3mc", "property": "relaxed structure and ground state", "method": {"name": "optB86b-vdW", "program": "VASP 6.6.1", "in_general": "The crystal is relaxed with density functional theory in VASP, a plane-wave PAW code, using optB86b-vdW, a nonlocal van der Waals functional, with spin. DFT starts from a learned potential's guess (PET-MAD or PET-OMat) where that lies near the starting structure, and from the starting structure too where the guess goes far. A few collinear magnetic orders are tried wherever a moment survives, and the relaxation keeps the starting symmetry unless such an order lowers it. All this is at 0 K, for perfectly ordered crystals, without zero-point energy, spin–orbit coupling or a Hubbard U. VASP gives the energies, forces and stresses, and our own optimiser moves the atoms and the cell, with the stress corrected for the finite cutoff."}, "structure": {"cell": {"a": 4.156, "c": 6.769}, "sites": [["Cd", "2b", "1/3", "2/3", 0], ["S", "2b", "1/3", "2/3", 0.3761]], "relaxed_in": "optB86b-vdW", "starting_structure": "a measured one from the Crystallography Open Database", "before_relaxation": {"space_group": "P6_3mc", "cell": {"a": 4.15, "c": 6.737}, "sites": [["Cd", "2b", "1/3", "2/3", 0], ["S", "2b", "1/3", "2/3", 0.375]]}}, "values": {"volume_Å3_per_atom": 25.32, "density_g_per_cm3": 4.74, "formation_energy_eV_per_atom": -0.648, "band_gap_eV": 1.07, "least_direct_gap_eV": 1.07, "magnetic_order": "none"}, "measured": ["Measured at an unlisted temperature: a = 4.150 Å and c = 6.737 Å (Ulrich and Zachariasen, Zeitschrift für Kristallographie, 1925; COD 1011054). Cells that old were often given in kX units, and so may be 0.2% too short. The relaxed volume is 0.8% larger. In the measured cell, the relaxed fractional coordinates put every atom within 0.01 Å of its measured place."], "notes_on_the_results": {"notes": ["Relaxed CdS: space group P6_3mc, 4 atoms in the primitive cell, 25.32 Å³ per atom, 4.74 g/cm³", "Neighbours: Cd has 4 S (3 at 2.54 and 1 at 2.55 Å) [CdS₄ tetrahedron]. S has 4 Cd (3 at 2.54 and 1 at 2.55 Å).", "Formation energy: −0.648 eV per atom, from hcp Cd (space group P6_3/mmc) and orthorhombic S₈ (space group Fddd).", "Magnetism: no moments survive from a start with parallel spins.", "Band gap (optB86b-vdW): 1.07 eV, direct, at Γ."]}, "run_times": {"this_calculation": ["VASP, optB86b-vdW single point, 2 runs (4 atoms): 21 s (245 k-points) and 23 s (75 k-points, spin-polarised, light settings) on 16 vCPUs (AMD EPYC).", "The learned potential PET-OMat, finite-difference Hessian to precondition DFT's relaxation (4 atoms): 8 s on 4 vCPUs (Intel Xeon).", "VASP, optB86b-vdW relaxation (4 atoms, 75 k-points, 3 steps): 42 s on 16 vCPUs (AMD EPYC).", "VASP, optB86b-vdW single point with band energies (4 atoms, 144 k-points, bands at 67 k-points): 32 s on 16 vCPUs (AMD EPYC).", "Together these used 32 vCPU-minutes."]}}